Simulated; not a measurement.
{"series": "HfO2 with n Ca on cation sites and n Mo on cation sites, in a cell of 32 formula units, stress-free", "what_changes": "the number n", "about": "These values are gathered from the members' own records, and the series may have further members that aren't given here. A pair of members is compared in the methods that have both. The methods disagree on it if two put it in opposite orders, each by more than any stated margin, and it's otherwise too close to tell if one is within that margin. Signs are counted likewise. A percentage is null where the mean size is within the margin. Agreement between methods doesn't show that they're right.", "quantities": [{"quantity": "the monoclinic (P2₁/c) phase's energy over the polar phase's, in meV per formula unit", "methods_and_checks": ["DFT, from structures that the learned potential PET-MAD proposed. Each semilocal functional has its own relaxations, and any other method is a single point on those of r²SCAN+rVV10. The nearest checks against measurements follow, for r²SCAN+rVV10. The tetragonal phase's energy over the monoclinic's at 0 K, against the heats of that change in hot HfO2 and ZrO2: 28% too high on 2 values (mark 30%); the change is 98% off. This missed our marks. Whether the dopants with which one lab found a high remanent polarisation (Y, La, Sr, Ba, Nd, Sm and Er) favour polar over monoclinic HfO2, at 6.25%, more than those with a low one (Al, Ga, In, Mg, Co and Ni): 42 of 42 pairs go the right way. This met our marks. The order within either group wasn't tested. Which way HfO2's phases move with more Y, Sr, Ba, Mg or Ce, against experiment: 5 of 6 go the right way. This met our marks. The wrong one is Mg's."], "members": [{"member": "n = 0 (Hf32O64)", "r²SCAN+rVV10": -44.2, "r²SCAN": -61.7, "PBEsol": -60.8, "LDA": -49.6, "HSE06": -69.3, "RPA@r²SCAN": -45.1}, {"member": "n = 1 (Hf30CaMoO64)", "r²SCAN+rVV10": -38.1, "r²SCAN": -54.2, "PBEsol": -54.5, "LDA": -44.1, "HSE06": -60.9}, {"member": "n = 2 (Hf28Ca2Mo2O64)", "r²SCAN+rVV10": -30.3, "r²SCAN": -45.9, "PBEsol": -47.0, "LDA": -36.6, "HSE06": -52.3}], "agreement": {"margin": 2.0, "all methods": {"on_each_member's_sign": {"agree": 3, "disagree": 0}, "on_each_pair's_order": {"agree": 3, "disagree": 0}}, "r²SCAN against r²SCAN+rVV10": {"on_each_member's_sign": {"agree": 3, "disagree": 0}, "on_each_pair's_order": {"agree": 3, "disagree": 0}, "mean_difference": -16.4, "mean_absolute_difference_as_percent_of_the_mean_size": 43.7, "mean_absolute_difference_in_changes_between_members_as_percent_of_their_mean_size": 13.7}, "PBEsol against r²SCAN+rVV10": {"on_each_member's_sign": {"agree": 3, "disagree": 0}, "on_each_pair's_order": {"agree": 3, "disagree": 0}, "mean_difference": -16.6, "mean_absolute_difference_as_percent_of_the_mean_size": 44.1, "mean_absolute_difference_in_changes_between_members_as_percent_of_their_mean_size": 2.2}, "LDA against r²SCAN+rVV10": {"on_each_member's_sign": {"agree": 3, "disagree": 0}, "on_each_pair's_order": {"agree": 3, "disagree": 0}, "mean_difference": -5.9, "mean_absolute_difference_as_percent_of_the_mean_size": 15.7, "mean_absolute_difference_in_changes_between_members_as_percent_of_their_mean_size": 6.5}, "HSE06 against r²SCAN+rVV10": {"on_each_member's_sign": {"agree": 3, "disagree": 0}, "on_each_pair's_order": {"agree": 3, "disagree": 0}, "mean_difference": -23.3, "mean_absolute_difference_as_percent_of_the_mean_size": 62.1, "mean_absolute_difference_in_changes_between_members_as_percent_of_their_mean_size": 22.3}}}, {"quantity": "the tetragonal (P4₂/nmc) phase's energy over the polar phase's, in meV per formula unit", "methods_and_checks": ["DFT, from structures that the learned potential PET-MAD proposed. Each semilocal functional has its own relaxations, and any other method is a single point on those of r²SCAN+rVV10. The nearest checks against measurements follow, for r²SCAN+rVV10. The tetragonal phase's energy over the monoclinic's at 0 K, against the heats of that change in hot HfO2 and ZrO2: 28% too high on 2 values (mark 30%); the change is 98% off. This missed our marks. Whether the dopants with which one lab found a high remanent polarisation (Y, La, Sr, Ba, Nd, Sm and Er) favour polar over monoclinic HfO2, at 6.25%, more than those with a low one (Al, Ga, In, Mg, Co and Ni): 42 of 42 pairs go the right way. This met our marks. The order within either group wasn't tested. Which way HfO2's phases move with more Y, Sr, Ba, Mg or Ce, against experiment: 5 of 6 go the right way. This met our marks. The wrong one is Mg's."], "members": [{"member": "n = 0 (Hf32O64)", "r²SCAN+rVV10": 81.3, "r²SCAN": 82.7, "PBEsol": 75.3, "LDA": 68.3, "HSE06": 77.2, "RPA@r²SCAN": 74.4}, {"member": "n = 1 (Hf30CaMoO64)", "r²SCAN+rVV10": 45.7, "r²SCAN": 44.6, "PBEsol": 43.1, "LDA": 40.0, "HSE06": 36.2}, {"member": "n = 2 (Hf28Ca2Mo2O64)", "note": "Its own record lists a doubt. The cell that is listed as tetragonal is so only on average. It has distorted with the cell's own period, and only 54% of the Hf and Zr that could have eight bonds keep them. An undistorted tetragonal phase would lie higher.", "r²SCAN+rVV10": 7.1, "r²SCAN": 5.3, "PBEsol": 7.0, "LDA": 8.8, "HSE06": -5.7}], "agreement": {"margin": 2.0, "all methods": {"on_each_member's_sign": {"agree": 2, "disagree": 1}, "on_each_pair's_order": {"agree": 3, "disagree": 0}}, "r²SCAN against r²SCAN+rVV10": {"on_each_member's_sign": {"agree": 3, "disagree": 0}, "on_each_pair's_order": {"agree": 3, "disagree": 0}, "mean_difference": -0.5, "mean_absolute_difference_as_percent_of_the_mean_size": 3.2, "mean_absolute_difference_in_changes_between_members_as_percent_of_their_mean_size": 4.3}, "PBEsol against r²SCAN+rVV10": {"on_each_member's_sign": {"agree": 3, "disagree": 0}, "on_each_pair's_order": {"agree": 3, "disagree": 0}, "mean_difference": -2.9, "mean_absolute_difference_as_percent_of_the_mean_size": 6.5, "mean_absolute_difference_in_changes_between_members_as_percent_of_their_mean_size": 8.0}, "LDA against r²SCAN+rVV10": {"on_each_member's_sign": {"agree": 3, "disagree": 0}, "on_each_pair's_order": {"agree": 3, "disagree": 0}, "mean_difference": -5.67, "mean_absolute_difference_as_percent_of_the_mean_size": 15.2, "mean_absolute_difference_in_changes_between_members_as_percent_of_their_mean_size": 19.8}, "HSE06 against r²SCAN+rVV10": {"on_each_member's_sign": {"agree": 2, "disagree": 1}, "on_each_pair's_order": {"agree": 3, "disagree": 0}, "mean_difference": -8.8, "mean_absolute_difference_as_percent_of_the_mean_size": 19.7, "mean_absolute_difference_in_changes_between_members_as_percent_of_their_mean_size": 11.7}}}, {"quantity": "the polar phase's gap, in eV", "methods_and_checks": ["DFT, from structures that the learned potential PET-MAD proposed. Each semilocal functional has its own relaxations, and any other method is a single point on those of r²SCAN+rVV10. The gap counts a defect's level. The nearest checks against measurements follow. The HSE06 gap, against a film of Hf0.5Zr0.5O2: 6% too high on 1 value (mark 10%). This met our marks."], "members": [{"member": "n = 0 (Hf32O64)", "r²SCAN+rVV10": 4.98, "r²SCAN": 4.98, "PBEsol": 4.38, "LDA": 4.37, "HSE06": 6.14, "G₀W₀@r²SCAN": 6.47}, {"member": "n = 1 (Hf30CaMoO64)", "r²SCAN+rVV10": 2.01, "r²SCAN": 2.05, "PBEsol": 1.76, "LDA": 1.73, "HSE06": 2.99}, {"member": "n = 2 (Hf28Ca2Mo2O64)", "r²SCAN+rVV10": 2.13, "r²SCAN": 2.17, "PBEsol": 1.87, "LDA": 1.85, "HSE06": 3.13}], "agreement": {"margin": 0.03, "all methods": {"on_each_member's_sign": {"agree": 3, "disagree": 0}, "on_each_pair's_order": {"agree": 3, "disagree": 0}}, "r²SCAN against r²SCAN+rVV10": {"on_each_member's_sign": {"agree": 3, "disagree": 0}, "on_each_pair's_order": {"agree": 3, "disagree": 0}, "mean_difference": 0.0267, "mean_absolute_difference_as_percent_of_the_mean_size": 0.9, "mean_absolute_difference_in_changes_between_members_as_percent_of_their_mean_size": 1.3}, "PBEsol against r²SCAN+rVV10": {"on_each_member's_sign": {"agree": 3, "disagree": 0}, "on_each_pair's_order": {"agree": 3, "disagree": 0}, "mean_difference": -0.37, "mean_absolute_difference_as_percent_of_the_mean_size": 12.2, "mean_absolute_difference_in_changes_between_members_as_percent_of_their_mean_size": 11.8}, "LDA against r²SCAN+rVV10": {"on_each_member's_sign": {"agree": 3, "disagree": 0}, "on_each_pair's_order": {"agree": 3, "disagree": 0}, "mean_difference": -0.39, "mean_absolute_difference_as_percent_of_the_mean_size": 12.8, "mean_absolute_difference_in_changes_between_members_as_percent_of_their_mean_size": 11.1}, "HSE06 against r²SCAN+rVV10": {"on_each_member's_sign": {"agree": 3, "disagree": 0}, "on_each_pair's_order": {"agree": 3, "disagree": 0}, "mean_difference": 1.05, "mean_absolute_difference_as_percent_of_the_mean_size": 34.4, "mean_absolute_difference_in_changes_between_members_as_percent_of_their_mean_size": 6.1}}}, {"quantity": "the barrier to uniform reversal by the tetragonal structure, in meV per formula unit", "methods_and_checks": ["DFT, from structures that the learned potential PET-MAD proposed. Each semilocal functional has its own relaxations, and any other method is a single point on those of r²SCAN+rVV10. A barrier is its top over the starting state, so it leaves out the larger climb from any lower structure on the way. Barriers have no measured values. The nearest checks against measurements follow, for r²SCAN+rVV10. The steepest slope of a uniform reversal's energy against its polarisation, on the route where it's least, against the coercive fields along c of (111) HfO2 films with Ce, Y or Zr: 7.7 times as large on 5 values (mark 50%). This missed our marks. Films switch by nuclei and moving walls."], "members": [{"member": "n = 0 (Hf32O64)", "r²SCAN+rVV10": 85.6, "r²SCAN": 84.6, "PBEsol": 79.8, "LDA": 78.9, "HSE06": 80.2, "RPA@r²SCAN": 83.9}, {"member": "n = 1 (Hf30CaMoO64)", "r²SCAN+rVV10": 61.1, "r²SCAN": 56.7, "PBEsol": 57.9, "LDA": 59.0, "HSE06": 50.4}, {"member": "n = 2 (Hf28Ca2Mo2O64)", "r²SCAN+rVV10": 41.4, "r²SCAN": 35.5, "PBEsol": 39.7, "LDA": 44.1, "HSE06": 27.4}], "agreement": {"margin": 2.0, "all methods": {"on_each_member's_sign": {"agree": 3, "disagree": 0}, "on_each_pair's_order": {"agree": 3, "disagree": 0}}, "r²SCAN against r²SCAN+rVV10": {"on_each_member's_sign": {"agree": 3, "disagree": 0}, "on_each_pair's_order": {"agree": 3, "disagree": 0}, "mean_difference": -3.77, "mean_absolute_difference_as_percent_of_the_mean_size": 6.0, "mean_absolute_difference_in_changes_between_members_as_percent_of_their_mean_size": 11.1}, "PBEsol against r²SCAN+rVV10": {"on_each_member's_sign": {"agree": 3, "disagree": 0}, "on_each_pair's_order": {"agree": 3, "disagree": 0}, "mean_difference": -3.57, "mean_absolute_difference_as_percent_of_the_mean_size": 5.7, "mean_absolute_difference_in_changes_between_members_as_percent_of_their_mean_size": 9.3}, "LDA against r²SCAN+rVV10": {"on_each_member's_sign": {"agree": 3, "disagree": 0}, "on_each_pair's_order": {"agree": 3, "disagree": 0}, "mean_difference": -2.03, "mean_absolute_difference_as_percent_of_the_mean_size": 6.1, "mean_absolute_difference_in_changes_between_members_as_percent_of_their_mean_size": 21.3}, "HSE06 against r²SCAN+rVV10": {"on_each_member's_sign": {"agree": 3, "disagree": 0}, "on_each_pair's_order": {"agree": 3, "disagree": 0}, "mean_difference": -10.0, "mean_absolute_difference_as_percent_of_the_mean_size": 16.0, "mean_absolute_difference_in_changes_between_members_as_percent_of_their_mean_size": 19.5}}}, {"quantity": "the barrier to uniform reversal across the cation planes, in meV per formula unit", "methods_and_checks": ["DFT, from structures that the learned potential PET-MAD proposed. Each semilocal functional has its own relaxations, and any other method is a single point on those of r²SCAN+rVV10. A barrier is its top over the starting state, so it leaves out the larger climb from any lower structure on the way. Barriers have no measured values. The nearest checks against measurements follow, for r²SCAN+rVV10. The steepest slope of a uniform reversal's energy against its polarisation, on the route where it's least, against the coercive fields along c of (111) HfO2 films with Ce, Y or Zr: 7.7 times as large on 5 values (mark 50%). This missed our marks. Films switch by nuclei and moving walls."], "members": [{"member": "n = 0 (Hf32O64)", "r²SCAN+rVV10": 167.7, "r²SCAN": 182.0, "PBEsol": 170.5, "LDA": 166.2, "HSE06": 200.1, "RPA@r²SCAN": 180.2}, {"member": "n = 1 (Hf30CaMoO64)", "r²SCAN+rVV10": 159.1, "r²SCAN": 172.1, "PBEsol": 159.0, "LDA": 155.3, "HSE06": 187.6}, {"member": "n = 2 (Hf28Ca2Mo2O64)", "r²SCAN+rVV10": 145.1, "r²SCAN": 157.6, "PBEsol": 146.1, "LDA": 143.9, "HSE06": 171.9}], "agreement": {"margin": 2.0, "all methods": {"on_each_member's_sign": {"agree": 3, "disagree": 0}, "on_each_pair's_order": {"agree": 3, "disagree": 0}}, "r²SCAN against r²SCAN+rVV10": {"on_each_member's_sign": {"agree": 3, "disagree": 0}, "on_each_pair's_order": {"agree": 3, "disagree": 0}, "mean_difference": 13.3, "mean_absolute_difference_as_percent_of_the_mean_size": 8.4, "mean_absolute_difference_in_changes_between_members_as_percent_of_their_mean_size": 8.0}, "PBEsol against r²SCAN+rVV10": {"on_each_member's_sign": {"agree": 3, "disagree": 0}, "on_each_pair's_order": {"agree": 3, "disagree": 0}, "mean_difference": 1.23, "mean_absolute_difference_as_percent_of_the_mean_size": 0.8, "mean_absolute_difference_in_changes_between_members_as_percent_of_their_mean_size": 12.8}, "LDA against r²SCAN+rVV10": {"on_each_member's_sign": {"agree": 3, "disagree": 0}, "on_each_pair's_order": {"agree": 3, "disagree": 0}, "mean_difference": -2.17, "mean_absolute_difference_as_percent_of_the_mean_size": 1.4, "mean_absolute_difference_in_changes_between_members_as_percent_of_their_mean_size": 11.5}, "HSE06 against r²SCAN+rVV10": {"on_each_member's_sign": {"agree": 3, "disagree": 0}, "on_each_pair's_order": {"agree": 3, "disagree": 0}, "mean_difference": 29.2, "mean_absolute_difference_as_percent_of_the_mean_size": 18.6, "mean_absolute_difference_in_changes_between_members_as_percent_of_their_mean_size": 24.8}}}, {"quantity": "the barrier on the lowest free path found, in meV per formula unit", "methods_and_checks": ["DFT, from structures that the learned potential PET-MAD proposed. Each semilocal functional has its own relaxations, and any other method is a single point on those of r²SCAN+rVV10. A barrier is its top over the starting state, so it leaves out the larger climb from any lower structure on the way. On a free path the rows of atoms needn't reverse in step, so its barrier depends on the cell's size. The main method is r²SCAN+rVV10. The other methods have only the saddle that is highest in the main one. Barriers have no measured values. The nearest checks against measurements follow, for r²SCAN+rVV10. The steepest slope of a uniform reversal's energy against its polarisation, on the route where it's least, against the coercive fields along c of (111) HfO2 films with Ce, Y or Zr: 7.7 times as large on 5 values (mark 50%). This missed our marks. Films switch by nuclei and moving walls."], "members": [{"member": "n = 0 (Hf32O64)", "r²SCAN+rVV10": 60.9, "r²SCAN": 65.4, "PBEsol": 60.0, "LDA": 59.7}, {"member": "n = 1 (Hf30CaMoO64)", "r²SCAN+rVV10": 46.5, "r²SCAN": 44.0, "PBEsol": 43.5, "LDA": 45.3, "HSE06": 34.9}, {"member": "n = 2 (Hf28Ca2Mo2O64)", "note": "Its own record lists a doubt. On the free path HSE06 has only a point at the r²SCAN+rVV10 top, and is much lower there. Its own top may lie elsewhere on that path and be higher. The free path's top lies at 0.32 eV a cell in PET-MAD and 0.89 in r²SCAN+rVV10, where an atom has moved 0.28 Å from the path. So the search is a poor guide here, and it wasn't tested that this saddle still joins the two states.", "r²SCAN+rVV10": 28.0, "r²SCAN": 22.7, "PBEsol": 26.9, "LDA": 32.6, "HSE06": 14.4}]}, {"quantity": "the polarisation that reverses by the tetragonal structure, in μC/cm²", "methods_and_checks": ["DFT, from structures that the learned potential PET-MAD proposed. Each semilocal functional has its own relaxations, and any other method is a single point on those of r²SCAN+rVV10. The nearest checks against measurements follow, for r²SCAN+rVV10. The polarisation by the tetragonal route, against spontaneous ones inferred from Y-doped HfO2 films: 12% off on 3 values (mark 20%). This met our marks. That polarisation, against √3 times the remanent one of (111) HfO2 films with Ce, Y or Zr: 2.1 times as large on 5 values (mark 20%); the changes are 46% off; 2 of 2 go the right way. This missed our marks. A remanent value counts only the part of a film that is polar and switches."], "members": [{"member": "n = 0 (Hf32O64)", "r²SCAN+rVV10": 53.9, "r²SCAN": 52.2, "PBEsol": 54.4, "LDA": 56.9}, {"member": "n = 1 (Hf30CaMoO64)", "r²SCAN+rVV10": 53.4, "r²SCAN": 50.8, "PBEsol": 53.7, "LDA": 56.6}, {"member": "n = 2 (Hf28Ca2Mo2O64)", "r²SCAN+rVV10": 53.4, "r²SCAN": 50.6, "PBEsol": 53.5, "LDA": 56.5}], "agreement": {"margin": 0.3, "all methods": {"on_each_member's_sign": {"agree": 3, "disagree": 0}, "on_each_pair's_order": {"agree": 1, "disagree": 0, "too_close_to_tell": 2}}, "r²SCAN against r²SCAN+rVV10": {"on_each_member's_sign": {"agree": 3, "disagree": 0}, "on_each_pair's_order": {"agree": 2, "disagree": 0, "too_close_to_tell": 1}, "mean_difference": -2.37, "mean_absolute_difference_as_percent_of_the_mean_size": 4.4, "mean_absolute_difference_in_changes_between_members_as_percent_of_their_mean_size": 220.0}, "PBEsol against r²SCAN+rVV10": {"on_each_member's_sign": {"agree": 3, "disagree": 0}, "on_each_pair's_order": {"agree": 2, "disagree": 0, "too_close_to_tell": 1}, "mean_difference": 0.3, "mean_absolute_difference_as_percent_of_the_mean_size": 0.6, "mean_absolute_difference_in_changes_between_members_as_percent_of_their_mean_size": 80.0}, "LDA against r²SCAN+rVV10": {"on_each_member's_sign": {"agree": 3, "disagree": 0}, "on_each_pair's_order": {"agree": 1, "disagree": 0, "too_close_to_tell": 2}, "mean_difference": 3.1, "mean_absolute_difference_as_percent_of_the_mean_size": 5.8, "mean_absolute_difference_in_changes_between_members_as_percent_of_their_mean_size": 40.0}}}, {"quantity": "the polarisation that reverses across the cation planes, in μC/cm²", "methods_and_checks": ["DFT, from structures that the learned potential PET-MAD proposed. Each semilocal functional has its own relaxations, and any other method is a single point on those of r²SCAN+rVV10. The nearest checks against measurements follow, for r²SCAN+rVV10. The polarisation by the tetragonal route, against spontaneous ones inferred from Y-doped HfO2 films: 12% off on 3 values (mark 20%). This met our marks. That polarisation, against √3 times the remanent one of (111) HfO2 films with Ce, Y or Zr: 2.1 times as large on 5 values (mark 20%); the changes are 46% off; 2 of 2 go the right way. This missed our marks. A remanent value counts only the part of a film that is polar and switches."], "members": [{"member": "n = 0 (Hf32O64)", "r²SCAN+rVV10": 68.2, "r²SCAN": 69.3, "PBEsol": 67.7, "LDA": 67.4}, {"member": "n = 1 (Hf30CaMoO64)", "r²SCAN+rVV10": 68.4, "r²SCAN": 70.2, "PBEsol": 68.3, "LDA": 67.5}, {"member": "n = 2 (Hf28Ca2Mo2O64)", "r²SCAN+rVV10": 67.9, "r²SCAN": 69.9, "PBEsol": 68.0, "LDA": 67.2}], "agreement": {"margin": 0.3, "all methods": {"on_each_member's_sign": {"agree": 3, "disagree": 0}, "on_each_pair's_order": {"agree": 0, "disagree": 0, "too_close_to_tell": 3}}, "r²SCAN against r²SCAN+rVV10": {"on_each_member's_sign": {"agree": 3, "disagree": 0}, "on_each_pair's_order": {"agree": 0, "disagree": 0, "too_close_to_tell": 3}, "mean_difference": 1.63, "mean_absolute_difference_as_percent_of_the_mean_size": 2.4, "mean_absolute_difference_in_changes_between_members_as_percent_of_their_mean_size": 180.0}, "PBEsol against r²SCAN+rVV10": {"on_each_member's_sign": {"agree": 3, "disagree": 0}, "on_each_pair's_order": {"agree": 0, "disagree": 0, "too_close_to_tell": 3}, "mean_difference": -0.167, "mean_absolute_difference_as_percent_of_the_mean_size": 0.3, "mean_absolute_difference_in_changes_between_members_as_percent_of_their_mean_size": 120.0}, "LDA against r²SCAN+rVV10": {"on_each_member's_sign": {"agree": 3, "disagree": 0}, "on_each_pair's_order": {"agree": 0, "disagree": 0, "too_close_to_tell": 3}, "mean_difference": -0.8, "mean_absolute_difference_as_percent_of_the_mean_size": 1.2, "mean_absolute_difference_in_changes_between_members_as_percent_of_their_mean_size": 40.0}}}]}